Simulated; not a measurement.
{"formula": "Zr7Co2Se2", "space_group": "Imm2", "property": "electric field gradients and quadrupole couplings", "method": {"name": "r²SCAN", "program": "dft", "known_error": "In our tests on 74 crystals, none a known magnet or with a U, 83 quadrupole couplings lay typically 10% from the measured ones, but small ones can be far off, and in four salts with nearly degenerate d orbitals Fe's Mössbauer splittings were mostly 1.6 to 3 times too large."}, "notes": ["The gradients are for atoms at rest. Vzz is the tensor's principal value of largest size. A coupling is the size of eQVzz/h, for the isotope's tabulated quadrupole moment Q (Stone, IAEA, INDC(NDS)-0833, 2021). A site's number counts its element's sites in the structure's order.", "The gradients are those of the magnetic state, whose order, uneven filling of the orbitals or slight distortion can give a site a gradient or an asymmetry that the structure's symmetry forbids. Where it makes a site's atoms differ, the largest is given. An NQR line leaves out the hyperfine field of that order, which would split it."], "caution": "Some of these results are doubtful; see the notes after them.", "values": {"sites": {"Zr1": {"Vzz_1e21_V_per_m2": 9.62, "asymmetry": 0.44, "isotope": "91Zr", "quadrupole_coupling_size_MHz": 40.9, "highest_NQR_line_MHz": 11.9}, "Zr2": {"Vzz_1e21_V_per_m2": -2.33, "asymmetry": 0.56, "isotope": "91Zr", "quadrupole_coupling_size_MHz": 9.9, "highest_NQR_line_MHz": 2.82}, "Zr3": {"Vzz_1e21_V_per_m2": 6.84, "asymmetry": 0.13, "isotope": "91Zr", "quadrupole_coupling_size_MHz": 29.1, "highest_NQR_line_MHz": 8.71}, "Zr4": {"Vzz_1e21_V_per_m2": -2.64, "asymmetry": 1.0, "isotope": "91Zr", "quadrupole_coupling_size_MHz": 11.3, "highest_NQR_line_MHz": 2.98}, "Co": {"Vzz_1e21_V_per_m2": 5.81, "asymmetry": 0.45, "Vzz_axis": "along a", "isotope": "59Co", "quadrupole_coupling_size_MHz": 59.0, "highest_NQR_line_MHz": 12.4}, "Se1": {"Vzz_1e21_V_per_m2": -7.17, "asymmetry": 0.29}, "Se2": {"Vzz_1e21_V_per_m2": -2.9, "asymmetry": 0.82}}}, "structure": {"cell": {"a": 3.509, "b": 14.027, "c": 8.75}, "sites": [["Zr", "2a", 0, 0, 0], ["Zr", "4d", 0, 0.1282, 0.4199], ["Zr", "4d", 0, 0.3175, 0.6251], ["Zr", "4d", 0, 0.3543, 0.2621], ["Co", "4d", 0, 0.2406, 0.9346], ["Se", "2a", 0, 0, 0.67], ["Se", "2b", 0, 0.5, 0.7588]], "relaxed_in": "r²SCAN", "starting_structure": "a guess, made by putting other elements into another crystal's structure, and relaxing or resizing it with learned potentials"}, "ground_state": {"method": "r²SCAN", "program": "dft", "energy_above_hull_meV_per_atom": 9, "magnetic_order": "antiferromagnetic", "kind_of_order_is_decided_in_this_method": false}, "notes_on_the_results": {"notes": ["By Löwdin's projections, Co's d orbitals hold 7.86 electrons, and dxy + dx²−y² − (dxz + dyz)/2 − dz² is +0.03, with z along the axis of Vzz. These counts move charge from anions to cations, so they compare only between sites with like neighbours, and to about 0.03 electron. A positive imbalance makes Vzz more positive, but uneven p orbitals, which aren't counted, often outweigh it.", "At Zr1, Zr2, Zr3, Zr4, Se1 and Se2, a coarser mesh of k-points may change the gradient by up to a quarter, or by 0.04 × 10²¹ V/m² where it is small.", "Where the asymmetry is near 1, Vzz's sign and axis say little.", "The remaining notes are on the crystal's structure and ground state.", "The magnetic order is undecided, since the lowest states are too close to rank with confidence. DFT often gives a metal weak moments that the real one lacks, so this one's may not be real."]}, "run_times": {"this_property": ["r²SCAN single point with electric field gradients, 2 runs (22 atoms, spin-polarised): 3.6 min (216 k-points) and 5.2 min (432 k-points) on 16 vCPUs (AMD EPYC).", "r²SCAN single point (22 atoms, 320 k-points, spin-polarised): 4.3 min on 16 vCPUs (AMD EPYC).", "Together these used 3.5 vCPU-hours."]}}